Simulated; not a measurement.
{"series": "one dangling bond's passivants (at H146, a dangling bond on N, backed by two Si) in a stack of nitrided SiO₂ on Si(001), by the passivant", "what_changes": "the passivant", "about": "These values are gathered from the members' own records, and the series may have further members that aren't given here. A pair of members is compared in the methods that have both. The methods disagree on it if two put it in opposite orders, each by more than any stated margin, and it's otherwise too close to tell if one is within that margin. Signs are counted likewise. A percentage is null where the mean size is within the margin. Agreement between methods doesn't show that they're right.", "quantities": [{"quantity": "the binding energy against the free atoms or radicals, in eV, with the Fermi level at mid-gap in Si", "methods_and_checks": ["Plane-wave PAW DFT, with waves that fade out about a cutoff of 510 eV and end at 561, the one k-point (¼, ¼, ¼) and 0.01 eV of Gaussian smearing. The meta-GGA r²SCAN and the screened hybrid HSE06 each relaxed all the atoms, at a fixed lattice. The learned potential PET-MAD proposed the forms. Each defect is in its lowest held charge, and a group such as OH is whole unless a note says otherwise. A layer's band edges are calculated apart, in the same functional on a k-mesh, and lined up by the potential at its inner atoms. They are the bulk material's, and lack a thin layer's confinement, though a monolayer's are those of the lone sheet. A crystal's have r²SCAN's shift from spin–orbit coupling, which nothing else has, and a glass's lie in the tails of its bands. Against 10 measured activation energies of H₂'s reaction with dangling bonds and of the H's loss, with zero-point terms, HSE06 was 0.35 eV off on average (16% of their size). That missed our marks, but beat predicting no change between like cases. The others' mean misses were: HISS 0.36 eV (17%), r²SCAN 0.39 eV (18%). At the Si and Ge of a channel, its barriers counted from H₂ in the gas were on average 0.33 eV too low (21%), and its energies to free an H atom 0.48 eV too high (18%). Some of the measured barriers count from H₂ dissolved in the oxide, which could move that first error by 0.1 eV (6%) either way. Those are all in Si, SiGe, SiC or SiO₂, and no other material's, passivant's or step's energy was checked. r²SCAN's anharmonic X–H stretches were on average 2.6% from 12 measured ones, some of them on free surfaces. That failed our check, as it did no better between like cases than predicting no change. Against 10 measured levels of dangling bonds at Si and SiC under SiO₂, HSE06 was 0.58 eV off on average (28% of the gap). That failed our check, as it did no better between like cases than predicting no change. On Si its +1/0 levels were on average 0.31 eV too low (28%), and its 0/−1 levels 0.13 eV too high (12%). On SiC those of a C adatom over a second-layer C, which may not be the measured centre, were 2.01 eV too high (62%). Against 46 measured levels of main-group defects in bulk crystals, placed in the middle of such stacks' channels, HSE06 gave a value for 43, and was 0.13 eV off on average (7% of the gap). That missed our marks, but beat predicting no change between like cases. Against 24 measured levels of transition metals placed likewise, HSE06 was 0.18 eV off on average (13% of the gap). That passed our check. Against 9 measured levels in insulators, which are less surely assigned, HSE06 gave a value for 7, and was 0.54 eV off on average (8% of the insulator's calculated gap), mostly too low. That missed our marks, but beat predicting no change between like cases. Against 36 measured valence offsets at insulators, HSE06 was 0.73 eV off on average (36% of their size), mostly too low. That missed our marks, but beat predicting no change between like cases. HSE06's isotropic hyperfine couplings were a median of 22% from 9 measured ones. That missed our marks, but beat predicting no change between like cases."], "members": [{"member": "CH₃", "note": "At mid-gap HSE06 has the charge −1 when bare, and 0 with the passivant. The stack was built round an H atom at this site, so a larger passivant may have less room than one that was there as the insulator grew.", "HSE06": 1.85, "HISS": 2.07, "r²SCAN": 1.66}, {"member": "Cl", "note": "At mid-gap HSE06 has the charge −1 when bare, and 0 with the passivant. The stack was built round an H atom at this site, so a larger passivant may have less room than one that was there as the insulator grew.", "HSE06": 0.62, "HISS": 0.73, "r²SCAN": 0.59}, {"member": "F", "note": "At mid-gap HSE06 has the charge −1 when bare, and 0 with the passivant. The stack was built round an H atom at this site, so a larger passivant may have less room than one that was there as the insulator grew.", "HSE06": 1.85, "HISS": 1.96, "r²SCAN": 1.83}, {"member": "H", "note": "At mid-gap HSE06 has the charge −1 when bare, and 0 with the passivant.", "HSE06": 4.37, "HISS": 4.57, "r²SCAN": 4.24}, {"member": "OH", "note": "At mid-gap HSE06 has the charge −1 when bare, and 0 with the passivant. The stack was built round an H atom at this site, so a larger passivant may have less room than one that was there as the insulator grew.", "HSE06": 1.72, "HISS": 1.84, "r²SCAN": 1.62}], "agreement": {"margin": 0.05, "all methods": {"on_each_member's_sign": {"agree": 5, "disagree": 0}, "on_each_pair's_order": {"agree": 8, "disagree": 1, "too_close_to_tell": 1}}, "HISS against HSE06": {"on_each_member's_sign": {"agree": 5, "disagree": 0}, "on_each_pair's_order": {"agree": 9, "disagree": 0, "too_close_to_tell": 1}, "mean_difference": 0.152, "mean_absolute_difference_as_percent_of_the_mean_size": 7.3, "mean_absolute_difference_in_changes_between_members_as_percent_of_their_mean_size": 4.1}, "r²SCAN against HSE06": {"on_each_member's_sign": {"agree": 5, "disagree": 0}, "on_each_pair's_order": {"agree": 8, "disagree": 0, "too_close_to_tell": 2}, "mean_difference": -0.094, "mean_absolute_difference_as_percent_of_the_mean_size": 4.5, "mean_absolute_difference_in_changes_between_members_as_percent_of_their_mean_size": 5.8}}}, {"quantity": "the energy that passivation takes up, in eV, with atoms exchanged with their elements and the Fermi level at mid-gap in Si", "methods_and_checks": ["Plane-wave PAW DFT, with waves that fade out about a cutoff of 510 eV and end at 561, the one k-point (¼, ¼, ¼) and 0.01 eV of Gaussian smearing. The meta-GGA r²SCAN and the screened hybrid HSE06 each relaxed all the atoms, at a fixed lattice. The learned potential PET-MAD proposed the forms. Each defect is in its lowest held charge, and a group such as OH is whole unless a note says otherwise. A layer's band edges are calculated apart, in the same functional on a k-mesh, and lined up by the potential at its inner atoms. They are the bulk material's, and lack a thin layer's confinement, though a monolayer's are those of the lone sheet. A crystal's have r²SCAN's shift from spin–orbit coupling, which nothing else has, and a glass's lie in the tails of its bands. Against 10 measured activation energies of H₂'s reaction with dangling bonds and of the H's loss, with zero-point terms, HSE06 was 0.35 eV off on average (16% of their size). That missed our marks, but beat predicting no change between like cases. The others' mean misses were: HISS 0.36 eV (17%), r²SCAN 0.39 eV (18%). At the Si and Ge of a channel, its barriers counted from H₂ in the gas were on average 0.33 eV too low (21%), and its energies to free an H atom 0.48 eV too high (18%). Some of the measured barriers count from H₂ dissolved in the oxide, which could move that first error by 0.1 eV (6%) either way. Those are all in Si, SiGe, SiC or SiO₂, and no other material's, passivant's or step's energy was checked. r²SCAN's anharmonic X–H stretches were on average 2.6% from 12 measured ones, some of them on free surfaces. That failed our check, as it did no better between like cases than predicting no change. Against 10 measured levels of dangling bonds at Si and SiC under SiO₂, HSE06 was 0.58 eV off on average (28% of the gap). That failed our check, as it did no better between like cases than predicting no change. On Si its +1/0 levels were on average 0.31 eV too low (28%), and its 0/−1 levels 0.13 eV too high (12%). On SiC those of a C adatom over a second-layer C, which may not be the measured centre, were 2.01 eV too high (62%). Against 46 measured levels of main-group defects in bulk crystals, placed in the middle of such stacks' channels, HSE06 gave a value for 43, and was 0.13 eV off on average (7% of the gap). That missed our marks, but beat predicting no change between like cases. Against 24 measured levels of transition metals placed likewise, HSE06 was 0.18 eV off on average (13% of the gap). That passed our check. Against 9 measured levels in insulators, which are less surely assigned, HSE06 gave a value for 7, and was 0.54 eV off on average (8% of the insulator's calculated gap), mostly too low. That missed our marks, but beat predicting no change between like cases. Against 36 measured valence offsets at insulators, HSE06 was 0.73 eV off on average (36% of their size), mostly too low. That missed our marks, but beat predicting no change between like cases. HSE06's isotropic hyperfine couplings were a median of 22% from 9 measured ones. That missed our marks, but beat predicting no change between like cases."], "members": [{"member": "CH₃", "note": "At mid-gap HSE06 has the charge −1 when bare, and 0 with the passivant. The stack was built round an H atom at this site, so a larger passivant may have less room than one that was there as the insulator grew.", "HSE06": -0.74, "HISS": -1.07, "r²SCAN": -0.56}, {"member": "Cl", "note": "At mid-gap HSE06 has the charge −1 when bare, and 0 with the passivant. The stack was built round an H atom at this site, so a larger passivant may have less room than one that was there as the insulator grew.", "HSE06": 0.69, "HISS": 0.48, "r²SCAN": 0.71}, {"member": "F", "note": "At mid-gap HSE06 has the charge −1 when bare, and 0 with the passivant. The stack was built round an H atom at this site, so a larger passivant may have less room than one that was there as the insulator grew.", "HSE06": -1.08, "HISS": -1.31, "r²SCAN": -0.98}, {"member": "H", "note": "At mid-gap HSE06 has the charge −1 when bare, and 0 with the passivant.", "HSE06": -2.11, "HISS": -2.31, "r²SCAN": -1.91}, {"member": "O in place of the N", "note": "At mid-gap HSE06 has the charge −1 when bare, and 0 with the passivant.", "HSE06": -4.47, "HISS": -4.74, "r²SCAN": -4.31}, {"member": "OH", "note": "At mid-gap HSE06 has the charge −1 when bare, and 0 with the passivant. The stack was built round an H atom at this site, so a larger passivant may have less room than one that was there as the insulator grew.", "HSE06": -1.33, "HISS": -1.61, "r²SCAN": -1.17}, {"member": "S in place of the N", "note": "At mid-gap HSE06 has the charge −1 when bare, and 0 with the passivant.", "HSE06": -0.76, "HISS": -0.87, "r²SCAN": -0.52}, {"member": "Se in place of the N", "note": "At mid-gap HSE06 has the charge −1 when bare, and 0 with the passivant.", "HSE06": 0.0, "HISS": -0.1, "r²SCAN": 0.25}], "agreement": {"margin": 0.05, "all methods": {"on_each_member's_sign": {"agree": 7, "disagree": 1}, "on_each_pair's_order": {"agree": 27, "disagree": 0, "too_close_to_tell": 1}}, "HISS against HSE06": {"on_each_member's_sign": {"agree": 7, "disagree": 0, "too_close_to_tell": 1}, "on_each_pair's_order": {"agree": 27, "disagree": 0, "too_close_to_tell": 1}, "mean_difference": -0.216, "mean_absolute_difference_as_percent_of_the_mean_size": 15.5, "mean_absolute_difference_in_changes_between_members_as_percent_of_their_mean_size": 5.5}, "r²SCAN against HSE06": {"on_each_member's_sign": {"agree": 7, "disagree": 0, "too_close_to_tell": 1}, "on_each_pair's_order": {"agree": 27, "disagree": 0, "too_close_to_tell": 1}, "mean_difference": 0.164, "mean_absolute_difference_as_percent_of_the_mean_size": 11.7, "mean_absolute_difference_in_changes_between_members_as_percent_of_their_mean_size": 5.0}}}]}